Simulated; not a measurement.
{"formula": "Ba(AsF6)2", "space_group": "P1", "property": "point defect", "of": {"defect": "Ni on As's site", "site_is_one_of": [["As", "1a", 0.4859, 0.5433, 0.2646], ["As", "1a", 0.9002, 0.6747, 0.7371]]}, "method": {"name": "r²SCAN+rVV10 supercell at one k-point, searched from several starting structures in PBEsol, corrected for its size, and set against HSE06's band edges", "program": "VASP 6.6.1, with our DFT code for the band edges and the permittivity, and pydefect 0.10.1 for the correction", "known_error": "Twenty-nine levels of Ti to Cu, nearly all in tetrahedral semiconductors, were 0.2 eV from measured ones on average, but both in gaps of over 3.5 eV were 0.8 too high; formation energies were 0.5 eV off for Schottky and Frenkel pairs, nearly all in halides, and a like calculation of neutral oxygen vacancies was 0.8 eV off."}, "notes": ["Charges from +1 to −3 were calculated, in a supercell of 60 atoms whose images lie 9.8 Å apart. There, at one mean-value k-point, away from Γ, VASP relaxed 21 defect structures with PBEsol, and then, with r²SCAN+rVV10, the best at each charge that the defect held. A relaxation stops, often at its first step in the second functional, once it is predicted to gain under 4 meV more in the first or 8 meV in the second, and that gain is counted. One that runs out of steps may have up to 50 meV left. The size correction (after Kumagai and Oba) uses a static permittivity of 3.8 to 4.9 by axis.", "Only the nearest neighbours are listed, so longer bonds may be left out.", "The remaining notes are on the crystal's structure and ground state.", "The gap of a halide in r²SCAN+rVV10 is typically 25 to 35% too narrow, by our tests."], "caution": "Some of these results are doubtful; see the notes after them.", "structure": {"cell": {"a": 4.907, "b": 5.307, "c": 9.556, "alpha": 76.6, "beta": 74.54, "gamma": 62.52}, "sites": [["Ba", "1a", 0, 0, 0], ["As", "1a", 0.4859, 0.5433, 0.2646], ["As", "1a", 0.9002, 0.6747, 0.7371], ["F", "1a", 0.0508, 0.512, 0.9065], ["F", "1a", 0.1001, 0.8836, 0.7138], ["F", "1a", 0.0845, 0.7476, 0.2861], ["F", "1a", 0.2105, 0.407, 0.652], ["F", "1a", 0.4546, 0.4612, 0.0965], ["F", "1a", 0.4509, 0.2412, 0.3538], ["F", "1a", 0.5191, 0.8523, 0.1496], ["F", "1a", 0.5228, 0.6446, 0.4104], ["F", "1a", 0.5892, 0.9331, 0.8489], ["F", "1a", 0.6913, 0.4653, 0.7942], ["F", "1a", 0.7356, 0.8453, 0.5885], ["F", "1a", 0.8889, 0.3548, 0.2093]], "relaxed_in": "r²SCAN+rVV10", "starting_structure": "a guess, made by putting other elements into another crystal's structure, and relaxing or resizing it with learned potentials"}, "values": {"stable_charges": null, "transition_levels": null, "formation_energy_with_fermi_level_at_valence_band_top_eV": null, "formation_energy_with_fermi_level_in_mid_gap_eV": null}, "ground_state": {"method": "r²SCAN+rVV10", "program": "our DFT code", "energy_above_hull_meV_per_atom": 0, "magnetic_order": "none"}, "notes_on_the_results": {"notes": ["The band edges are HSE06's, by our DFT code, 8.1 eV apart. Aligned by the mean electrostatic potential, HSE06's valence-band top lies 1.18 eV below r²SCAN+rVV10's, and its conduction-band bottom 0.56 eV above r²SCAN+rVV10's, whose gap is 6.32 eV with the supercell's settings. Unless it is said below, a deep level stays put while those edges move, so its depth changes by that edge's shift.", "The defect's levels aren't settled, since at a charge of −3 the whole cell rearranged. Started from the same rearrangement, the perfect supercell gains nothing that matters in PBEsol, so the rearrangement is the defect's own, and reaches too far for this cell.", "The study goes on without counting those runs of the defect, so none of the numbers below is settled. That leaves no calculated state at a charge of −3, though one there may be stable. It may lie far lower, so any formation energy below may be far too high, and any charge beyond those that were calculated is a guess. As the Fermi level rises through the gap, the defect's charge goes from +1 to 0, then −1, then −2. (+1/0) lies 0.99 eV above the valence-band top and 7.06 eV below the conduction-band bottom. (0/−1) lies 2.70 eV above the valence-band top and 5.35 eV below the conduction-band bottom. (−1/−2) lies 6.15 eV above the valence-band top and 1.91 eV below the conduction-band bottom.", "At a charge of −2, with one unpaired electron and 78% of the atoms' spin on one Ni, it has 6 F at 1.74 to 2.05 Å, where As had 6 F at 1.68 to 1.82 Å, and lies 0.4 Å off the site, and 3 F atoms have moved 0.6 to 0.8 Å off their sites. At a charge of −1, it has 6 F at 1.73 to 1.85 Å, where As had 6 F at 1.68 to 1.82 Å, and lies 0.3 Å off the site. At a charge of 0, with one unpaired electron and 90% of the atoms' spin on one Ni and two F, it has 6 F at 1.71 to 1.80 Å, where As had 6 F at 1.68 to 1.82 Å. At a charge of +1, with two unpaired electrons and 57% of the atoms' spin on one Ni and three F, it has 6 F at 1.72 to 1.80 Å, where As had 6 F at 1.68 to 1.82 Å.", "Formation energy, not settled: 1.09 eV with the Fermi level in mid-gap (1.42 eV at the valence-band top and −4.85 eV at the conduction-band bottom), under the conditions of growth that favour the defect most, with chemical potentials, counted from the elements at 0 K, of −4.67 eV for Ni and −8.59 eV for As, in equilibrium with F₂ gas at 1000 K and 1 bar, solid NiF₃ from the Materials Project and solid BaNiF₆ from the Materials Project. Where the energy is below zero, the defect would form until it had moved the Fermi level.", "At a charge of 0 the defect can capture an electron from the conduction-band bottom, which frees 5.35 eV. Its luminescence isn't settled, since its levels aren't, so these numbers are only for information. The atoms then move, by 5.9 amu^½ Å in mass-weighted distance, and give 0.98 eV to phonons, so the emission peaks at 4.37 eV. Of that relaxation, 0.56 eV is the correction for the cell's size, mostly for the ions' polarisation beyond it. The motion and its forces are only those within the cell. By the forces that set off that motion, the phonons' mean energy is 42 meV, and so the Huang–Rhys factor is 23. That makes the band 0.48 eV wide at half its height in the cold, and 0.58 eV at 300 K. The two states' parabolas cross 4.9 eV up, which is the classical barrier to capture without light. Any error in HSE06's gap passes into these energies.", "At a charge of −3 at least one starting structure didn't settle, or rearranged the whole cell, and is left out. It didn't settle on every site, so a lower one may have been missed. Where Ni has a partly filled d or f shell, its levels are less sure, since r²SCAN misplaces such a shell. The spin isn't settled, since with three unpaired electrons the charge of −2 lies only about 0.04 eV higher than with one.", "These further numbers aren't settled. A state at a charge of −3 isn't counted, since the whole cell rearranged. If it is counted, then by r²SCAN+rVV10's own states, at +1, 0, −1, −2 and −3, (−2/−3) lies 0.60 eV below the conduction-band bottom."]}, "run_times": {"this_property": ["Our DFT code, r²SCAN single point (15 atoms, 60 k-points): 22 s on 4 vCPUs (AMD EPYC).", "Our DFT code, r²SCAN single point (15 atoms, 192 k-points): 12 s on 16 vCPUs (AMD EPYC).", "Our DFT code, r²SCAN single point with band energies, 2 runs (15 atoms, 60 k-points): 9 s (bands at 52 k-points) and 17 s (bands at 176 k-points) on 16 vCPUs (AMD EPYC).", "Our DFT code, HSE06 single point with band energies (15 atoms, 24 k-points, bands at 2 k-points): 84 s on 16 vCPUs (AMD EPYC).", "Our DFT code, r²SCAN single point with band energies (15 atoms, 96 k-points, bands at 4 k-points): 11 s on 16 vCPUs (AMD EPYC).", "Our DFT code, r²SCAN DFPT Γ-point phonons, permittivity and Born charges with their ground state (15 atoms, 60 k-points, further k-points of its own for the field's response): 45 s on 16 vCPUs (AMD EPYC).", "pydefect, finite-size charge corrections, 26 runs: 2 to 3 s each on 4 vCPUs, summing to 61 s.", "Its runs, timed or not, include those on the perfect crystal, and any on an element, but not those behind its hull of competing phases."]}}